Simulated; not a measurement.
{"formula": "La2Mg4CoIr", "space_group": "Amm2", "property": "Bader charges", "method": {"name": "r²SCAN, with Bader's analysis of the density", "program": "our DFT code", "known_error": "In our tests on over 100 crystals, our DFT code's and VASP's mean charges of an element differed by 0.01 e in the median, and by about 0.3 e at most, in perchlorates, where our DFT code's match a calculation with all the electrons."}, "notes": ["Sites are numbered by element in the order of the structure's list, and are given only where an element's atoms differ by 0.05 e or more.", "A Bader charge is not an oxidation state: in a salt it's usually smaller, and in an alloy it also counts how the atoms share the space.", "Our own script averages the atoms' charges, and gives any maximum of the density on a bond between two like atoms of a non-metal or metalloid to those atoms.", "Electrons between the atoms, as in an electride, count as an atom's unless the density has a maximum there.", "The values leave out spin–orbit coupling.", "The remaining notes are on the crystal's structure and ground state.", "r²SCAN puts the magnetic metals Cr, Fe and Co too low in energy beside many of their compounds, so one that has been made can seem unstable, most of all where that element is among its competing phases.", "r²SCAN can give a metal moments that are too large, or that the real one lacks, and can choose the wrong order."], "caution": "The crystal's structure or ground state is in some doubt; see the notes after the results.", "structure": {"cell": {"a": 8.594, "b": 4.158, "c": 10.333}, "sites": [["La", "2a", 0, 0, 0], ["La", "2b", 0.5, 0, 0.1219], ["Mg", "4c", 0.1978, 0, 0.7161], ["Mg", "4c", 0.3075, 0, 0.4012], ["Co", "2a", 0, 0, 0.2847], ["Ir", "2b", 0.5, 0, 0.8302]], "relaxed_in": "r²SCAN", "starting_structure": "a calculated one from the Open Quantum Materials Database"}, "values": {"mean_charges_e": {"La": 1.09, "Mg": 1.02, "Co": -2.78, "Ir": -3.5}, "charges_of_unlike_sites_e": {"La1": 0.98, "La2": 1.21}, "mean_basin_volumes_Å3": {"La": 26.6, "Mg": 12.2, "Co": 38.6, "Ir": 44.0}}, "ground_state": {"method": "r²SCAN", "program": "our DFT code", "energy_above_hull_meV_per_atom": 67, "magnetic_order": "antiferromagnetic", "kind_of_order_is_decided_in_this_method": false}, "notes_on_the_results": {"notes": ["The remaining notes are on the crystal's structure and ground state.", "The magnetic order is undecided, since the lowest states are too close to rank with confidence."]}, "run_times": {"this_property": ["Our DFT code, r²SCAN single point with Bader charges (16 atoms, 288 k-points, spin-polarised): 83 s on 16 vCPUs (AMD EPYC)."]}}